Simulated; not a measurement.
{"material": "amorphous Lu₀.₈Si₀.₂O₁.₆ on GaN", "family": "amorphous insulators on GaN and silicon carbide", "design": {"channel": "GaN", "host": "Lu", "guest": "Si", "share": 0.2, "nitrogen": 0}, "what": "one periodic stack of amorphous Lu₀.₈Si₀.₂O₁.₆ and GaN(0001), with two interfaces", "formula": "Ga120Lu32H18N120O73Si8", "method": "Quenched from the melt with the learned potential PET-MAD, and partly relaxed in r²SCAN with the channel's inner planes held. The barriers use this stack's line-up, HSE06 edges for the channel, and dielectric-dependent PBE0 edges for the vibrating glass. The channel is two mirrored halves, whose backs are capped with hydrogen and face each other across a gap.", "check_against_measurements": {"summary": "Barriers for holes were compared with 18 photoemission values from three groups, mostly of simple oxides on GaN. A change of insulator within one group's values was 0.63 eV off, against 1.03 eV for predicting no change, but among the metal oxides alone it was hardly better than predicting no change. Barriers for electrons failed the same check (1.6 eV off, no better than no change), and oxynitrides, the interface's own dipole and the other properties are unchecked.", "properties": {"barrier for holes": {"bar": "missed, with an error in a change of 0.63 eV, where 0.5 was allowed and predicting no change gives 1.03", "least_change_taken_as_resolved": "0.65 eV"}}, "failed": {"barrier for electrons": "an error in a change of 1.63 eV, against a bar of 0.50 and 1.60 for predicting no change"}}, "known_limit": "Against 12 measured cases on GaN and SiC, ten of this method's conduction edges were within about 0.8 eV, as often high as low. MgO's was about 3 eV too low, and that of an oxide of Al and Ti 1.5 eV too high. So a change in the barrier for electrons between insulators was no better than predicting none.", "caveats": ["By our own rule, a cell is partly crystallised if its cations' strongest Bragg peak is over half a perfect crystal's. Glassy ones have 0.15 to 0.4 of it, and some lie between.", "The hybrid's gaps of these glasses can miss those of real films by about 2 eV either way. Silica's is 9.9 eV against a measured 8.9 (Afanas'ev and Stesmans, 2000), and MgO's barriers on GaN are 2.3 eV for holes and 0.1 for electrons, against a measured 1.2 and 2.8 (Supardan and colleagues, 2019)."], "quench_ps": 13.8, "partly_crystallised": false, "strongest_bragg_peak_of_the_cations": 0.3, "barriers_ev": {"electrons": 1.641, "holes": 1.296}, "r2scan_gap_at_one_k_point_ev": 1.584, "largest_force_left_ev_angstrom": 0.076, "structure_from_learned_potential": {"lattice_angstrom": [[9.567, 5.524, 0.0], [-9.567, 5.524, 0.0], [0.0, 0.0, 44.845]], "sites_fractional": [["Ga", 0.9991, 0.5002, 0.6273], ["Ga", 0.1615, 0.8324, 0.6263], ["Ga", 0.9974, 1.0, 0.6275], ["Ga", 0.1667, 0.3315, 0.6225], ["Ga", 0.3336, 0.6695, 0.6267], ["Ga", 0.3273, 0.1695, 0.6272], ["Ga", 0.5036, 0.5091, 0.6282], ["Ga", 0.6651, 0.8357, 0.6253], ["Ga", 0.4916, 0.0032, 0.6248], ["Ga", 0.6654, 0.3378, 0.6298], ["Ga", 0.8315, 0.6689, 0.6264], ["Ga", 0.8314, 0.1659, 0.6171], ["N", 0.1643, 0.6656, 0.6122], ["N", 0.3251, 0.0022, 0.6111], ["N", 0.1631, 0.1637, 0.6103], ["N", 0.3355, 0.5032, 0.6116], ["N", 0.498, 0.8375, 0.6114], ["N", 0.4991, 0.3361, 0.6137], ["N", 0.6673, 0.6703, 0.6111], ["N", 0.8316, 0.0001, 0.6103], ["N", 0.6647, 0.1708, 0.6123], ["N", 0.832, 0.4999, 0.6129], ["N", 0.9965, 0.8338, 0.6115], ["N", 0.9977, 0.3357, 0.6105], ["Ga", 0.1667, 0.6668, 0.5684], ["Ga", 0.3311, 0.0003, 0.5679], ["Ga", 0.1664, 0.1651, 0.5675], ["Ga", 0.3353, 0.5015, 0.5681], ["Ga", 0.4995, 0.8334, 0.568], ["Ga", 0.4997, 0.3338, 0.5692], ["Ga", 0.6667, 0.6664, 0.568], ["Ga", 0.8336, 0.9978, 0.5667], ["Ga", 0.6643, 0.1677, 0.5673], ["Ga", 0.833, 0.4999, 0.5688], ["Ga", 0.9996, 0.8333, 0.5683], ["Ga", 0.0015, 0.3359, 0.5665], ["N", 0.0, 0.5, 0.5535], ["N", 0.1667, 0.8333, 0.5535], ["N", 0.0, 0.0, 0.5535], ["N", 0.1667, 0.3333, 0.5535], ["N", 0.3333, 0.6667, 0.5535], ["N", 0.3333, 0.1667, 0.5535], ["N", 0.5, 0.5, 0.5535], ["N", 0.6667, 0.8333, 0.5535], ["N", 0.5, 0.0, 0.5535], ["N", 0.6667, 0.3333, 0.5535], ["N", 0.8333, 0.6667, 0.5535], ["N", 0.8333, 0.1667, 0.5535], ["Ga", 0.0, 0.5, 0.5098], ["Ga", 0.1667, 0.8333, 0.5098], ["Ga", 0.0, 0.0, 0.5098], ["Ga", 0.1667, 0.3333, 0.5098], ["Ga", 0.3333, 0.6667, 0.5098], ["Ga", 0.3333, 0.1667, 0.5098], ["Ga", 0.5, 0.5, 0.5098], ["Ga", 0.6667, 0.8333, 0.5098], ["Ga", 0.5, 0.0, 0.5098], ["Ga", 0.6667, 0.3333, 0.5098], ["Ga", 0.8333, 0.6667, 0.5098], ["Ga", 0.8333, 0.1667, 0.5098], ["N", 0.1667, 0.6667, 0.4956], ["N", 0.3333, 1.0, 0.4956], ["N", 0.1667, 0.1667, 0.4956], ["N", 0.3333, 0.5, 0.4956], ["N", 0.5, 0.8333, 0.4956], ["N", 0.5, 0.3333, 0.4956], ["N", 0.6667, 0.6667, 0.4956], ["N", 0.8333, 1.0, 0.4956], ["N", 0.6667, 0.1667, 0.4956], ["N", 0.8333, 0.5, 0.4956], ["N", 0.0, 0.8333, 0.4956], ["N", 1.0, 0.3333, 0.4956], ["Ga", 0.1667, 0.6667, 0.4519], ["Ga", 0.3333, 1.0, 0.4519], ["Ga", 0.1667, 0.1667, 0.4519], ["Ga", 0.3333, 0.5, 0.4519], ["Ga", 0.5, 0.8333, 0.4519], ["Ga", 0.5, 0.3333, 0.4519], ["Ga", 0.6667, 0.6667, 0.4519], ["Ga", 0.8333, 1.0, 0.4519], ["Ga", 0.6667, 0.1667, 0.4519], ["Ga", 0.8333, 0.5, 0.4519], ["Ga", 0.0, 0.8333, 0.4519], ["Ga", 1.0, 0.3333, 0.4519], ["N", 0.0, 0.5, 0.4376], ["N", 0.1667, 0.8333, 0.4376], ["N", 0.0, 0.0, 0.4376], ["N", 0.1667, 0.3333, 0.4376], ["N", 0.3333, 0.6667, 0.4376], ["N", 0.3333, 0.1667, 0.4376], ["N", 0.5, 0.5, 0.4376], ["N", 0.6667, 0.8333, 0.4376], ["N", 0.5, 0.0, 0.4376], ["N", 0.6667, 0.3333, 0.4376], ["N", 0.8333, 0.6667, 0.4376], ["N", 0.8333, 0.1667, 0.4376], ["Ga", 0.0, 0.5, 0.394], ["Ga", 0.1667, 0.8333, 0.394], ["Ga", 0.0, 0.0, 0.394], ["Ga", 0.1667, 0.3333, 0.394], ["Ga", 0.3333, 0.6667, 0.394], ["Ga", 0.3333, 0.1667, 0.394], ["Ga", 0.5, 0.5, 0.394], ["Ga", 0.6667, 0.8333, 0.394], ["Ga", 0.5, 0.0, 0.394], ["Ga", 0.6667, 0.3333, 0.394], ["Ga", 0.8333, 0.6667, 0.394], ["Ga", 0.8333, 0.1667, 0.394], ["N", 0.1667, 0.6667, 0.3797], ["N", 0.3333, 1.0, 0.3797], ["N", 0.1667, 0.1667, 0.3797], ["N", 0.3333, 0.5, 0.3797], ["N", 0.5, 0.8333, 0.3797], ["N", 0.5, 0.3333, 0.3797], ["N", 0.6667, 0.6667, 0.3797], ["N", 0.8333, 1.0, 0.3797], ["N", 0.6667, 0.1667, 0.3797], ["N", 0.8333, 0.5, 0.3797], ["N", 0.0, 0.8333, 0.3797], ["N", 1.0, 0.3333, 0.3797], ["H", 0.3333, 1.0, 0.357], ["H", 0.1667, 0.1667, 0.357], ["H", 0.3333, 0.5, 0.357], ["H", 0.5, 0.8333, 0.357], ["H", 0.6667, 0.6667, 0.357], ["H", 0.6667, 0.1667, 0.357], ["H", 0.8333, 0.5, 0.357], ["H", 0.0, 0.8333, 0.357], ["H", 1.0, 0.3333, 0.357], ["Ga", 0.9998, 0.4997, 0.0028], ["Ga", 0.1618, 0.8298, 0.9994], ["Ga", 0.9992, 0.9987, 0.0012], ["Ga", 0.1692, 0.3326, 0.999], ["Ga", 0.3333, 0.6678, 0.0052], ["Ga", 0.3327, 0.1657, 0.0004], ["Ga", 0.4998, 0.4996, 0.9999], ["Ga", 0.6624, 0.8334, 0.0011], ["Ga", 0.4979, 0.9995, 0.001], ["Ga", 0.6686, 0.3313, 0.9993], ["Ga", 0.8321, 0.6659, 0.0037], ["Ga", 0.833, 0.1609, 0.999], ["N", 0.1647, 0.6664, 0.0156], ["N", 0.3293, 0.9958, 0.0138], ["N", 0.1667, 0.1668, 0.0146], ["N", 0.3331, 0.4986, 0.015], ["N", 0.5005, 0.8365, 0.0164], ["N", 0.5023, 0.3331, 0.0137], ["N", 0.665, 0.6681, 0.0145], ["N", 0.8309, 0.997, 0.0146], ["N", 0.667, 0.1642, 0.0138], ["N", 0.8308, 0.4962, 0.0156], ["N", 0.9996, 0.8334, 0.0154], ["N", 0.0002, 0.3309, 0.0133], ["Ga", 0.166, 0.6672, 0.0588], ["Ga", 0.3325, 0.9992, 0.0577], ["Ga", 0.1669, 0.167, 0.0579], ["Ga", 0.3332, 0.4986, 0.0583], ["Ga", 0.5011, 0.8347, 0.0592], ["Ga", 0.5007, 0.3334, 0.0575], ["Ga", 0.6659, 0.6669, 0.0582], ["Ga", 0.8332, 0.9999, 0.058], ["Ga", 0.6672, 0.1666, 0.0576], ["Ga", 0.8324, 0.4986, 0.0587], ["Ga", 0.0008, 0.834, 0.0585], ["Ga", 0.0003, 0.3324, 0.0575], ["N", 0.0, 0.5, 0.0722], ["N", 0.1667, 0.8333, 0.0722], ["N", 0.0, 0.0, 0.0722], ["N", 0.1667, 0.3333, 0.0722], ["N", 0.3333, 0.6667, 0.0722], ["N", 0.3333, 0.1667, 0.0722], ["N", 0.5, 0.5, 0.0722], ["N", 0.6667, 0.8333, 0.0722], ["N", 0.5, 0.0, 0.0722], ["N", 0.6667, 0.3333, 0.0722], ["N", 0.8333, 0.6667, 0.0722], ["N", 0.8333, 0.1667, 0.0722], ["Ga", 0.0, 0.5, 0.1158], ["Ga", 0.1667, 0.8333, 0.1158], ["Ga", 0.0, 0.0, 0.1158], ["Ga", 0.1667, 0.3333, 0.1158], ["Ga", 0.3333, 0.6667, 0.1158], ["Ga", 0.3333, 0.1667, 0.1158], ["Ga", 0.5, 0.5, 0.1158], ["Ga", 0.6667, 0.8333, 0.1158], ["Ga", 0.5, 0.0, 0.1158], ["Ga", 0.6667, 0.3333, 0.1158], ["Ga", 0.8333, 0.6667, 0.1158], ["Ga", 0.8333, 0.1667, 0.1158], ["N", 0.1667, 0.6667, 0.1301], ["N", 0.3333, 1.0, 0.1301], ["N", 0.1667, 0.1667, 0.1301], ["N", 0.3333, 0.5, 0.1301], ["N", 0.5, 0.8333, 0.1301], ["N", 0.5, 0.3333, 0.1301], ["N", 0.6667, 0.6667, 0.1301], ["N", 0.8333, 1.0, 0.1301], ["N", 0.6667, 0.1667, 0.1301], ["N", 0.8333, 0.5, 0.1301], ["N", 0.0, 0.8333, 0.1301], ["N", 1.0, 0.3333, 0.1301], ["Ga", 0.1667, 0.6667, 0.1737], ["Ga", 0.3333, 1.0, 0.1737], ["Ga", 0.1667, 0.1667, 0.1737], ["Ga", 0.3333, 0.5, 0.1737], ["Ga", 0.5, 0.8333, 0.1737], ["Ga", 0.5, 0.3333, 0.1737], ["Ga", 0.6667, 0.6667, 0.1737], ["Ga", 0.8333, 1.0, 0.1737], ["Ga", 0.6667, 0.1667, 0.1737], ["Ga", 0.8333, 0.5, 0.1737], ["Ga", 0.0, 0.8333, 0.1737], ["Ga", 1.0, 0.3333, 0.1737], ["N", 0.0, 0.5, 0.188], ["N", 0.1667, 0.8333, 0.188], ["N", 0.0, 0.0, 0.188], ["N", 0.1667, 0.3333, 0.188], ["N", 0.3333, 0.6667, 0.188], ["N", 0.3333, 0.1667, 0.188], ["N", 0.5, 0.5, 0.188], ["N", 0.6667, 0.8333, 0.188], ["N", 0.5, 0.0, 0.188], ["N", 0.6667, 0.3333, 0.188], ["N", 0.8333, 0.6667, 0.188], ["N", 0.8333, 0.1667, 0.188], ["Ga", 0.0, 0.5, 0.2317], ["Ga", 0.1667, 0.8333, 0.2317], ["Ga", 0.0, 0.0, 0.2317], ["Ga", 0.1667, 0.3333, 0.2317], ["Ga", 0.3333, 0.6667, 0.2317], ["Ga", 0.3333, 0.1667, 0.2317], ["Ga", 0.5, 0.5, 0.2317], ["Ga", 0.6667, 0.8333, 0.2317], ["Ga", 0.5, 0.0, 0.2317], ["Ga", 0.6667, 0.3333, 0.2317], ["Ga", 0.8333, 0.6667, 0.2317], ["Ga", 0.8333, 0.1667, 0.2317], ["N", 0.1667, 0.6667, 0.2459], ["N", 0.3333, 1.0, 0.2459], ["N", 0.1667, 0.1667, 0.2459], ["N", 0.3333, 0.5, 0.2459], ["N", 0.5, 0.8333, 0.2459], ["N", 0.5, 0.3333, 0.2459], ["N", 0.6667, 0.6667, 0.2459], ["N", 0.8333, 1.0, 0.2459], ["N", 0.6667, 0.1667, 0.2459], ["N", 0.8333, 0.5, 0.2459], ["N", 0.0, 0.8333, 0.2459], ["N", 1.0, 0.3333, 0.2459], ["H", 0.3333, 1.0, 0.2687], ["H", 0.1667, 0.1667, 0.2687], ["H", 0.3333, 0.5, 0.2687], ["H", 0.5, 0.8333, 0.2687], ["H", 0.6667, 0.6667, 0.2687], ["H", 0.6667, 0.1667, 0.2687], ["H", 0.8333, 0.5, 0.2687], ["H", 0.0, 0.8333, 0.2687], ["H", 1.0, 0.3333, 0.2687], ["O", 0.8332, 0.6674, 0.668], ["Lu", 0.5021, 0.889, 0.8136], ["O", 0.9982, 0.487, 0.6699], ["Lu", 0.985, 0.6575, 0.6917], ["O", 0.9967, 0.3815, 0.8597], ["Lu", 0.5068, 0.8698, 0.6883], ["O", 0.4178, 0.7048, 0.7874], ["O", 0.3151, 0.3805, 0.713], ["O", 0.9952, 0.0043, 0.9607], ["O", 0.5558, 0.7657, 0.727], ["O", 0.9037, 0.7269, 0.7304], ["O", 0.8625, 0.9385, 0.7304], ["Lu", 0.4336, 0.2906, 0.8039], ["O", 0.8571, 0.2051, 0.7665], ["O", 0.4638, 0.0087, 0.6644], ["O", 0.7001, 0.9754, 0.8944], ["Lu", 0.1671, 0.9041, 0.8007], ["Lu", 0.0187, 0.4032, 0.7534], ["O", 0.3336, 0.1576, 0.9598], ["O", 0.3408, 0.8605, 0.716], ["O", 0.3587, 0.6969, 0.9645], ["Si", 0.0147, 0.4843, 0.8298], ["O", 0.077, 0.6346, 0.8453], ["O", 0.7147, 0.7727, 0.8422], ["O", 0.7722, 0.5855, 0.8571], ["Si", 0.6489, 0.0785, 0.8815], ["O", 0.6037, 0.3756, 0.9025], ["O", 0.1065, 0.4608, 0.8048], ["Lu", 0.5851, 0.7505, 0.8809], ["O", 0.4444, 0.7753, 0.9141], ["O", 0.7601, 0.7612, 0.9082], ["O", 0.4562, 0.1667, 0.7252], ["O", 0.9831, 0.0051, 0.667], ["Si", 0.4829, 0.1384, 0.7591], ["Si", 0.9796, 0.8961, 0.7386], ["Lu", 0.1999, 0.4823, 0.6902], ["O", 0.839, 0.6469, 0.9628], ["O", 0.6355, 0.8493, 0.9591], ["O", 0.3142, 0.1799, 0.6693], ["Si", 0.123, 0.3925, 0.8806], ["O", 0.3434, 0.0938, 0.7809], ["Lu", 0.1061, 0.164, 0.6951], ["Si", 0.9791, 0.652, 0.9477], ["O", 0.3279, 0.9044, 0.8325], ["O", 0.2388, 0.3872, 0.8591], ["O", 0.3395, 0.6708, 0.6678], ["O", 0.1884, 0.5343, 0.9004], ["Lu", 0.2564, 0.7362, 0.8738], ["O", 0.5204, 0.5111, 0.8342], ["Lu", 0.0845, 0.1221, 0.8593], ["Lu", 0.8632, 0.9056, 0.8081], ["Lu", 0.3312, 0.5335, 0.8165], ["O", 0.7076, 0.9569, 0.7957], ["O", 0.7483, 0.6358, 0.7978], ["Si", 0.6893, 0.6202, 0.8313], ["O", 0.4867, 0.9789, 0.9584], ["O", 0.4958, 0.0446, 0.894], ["O", 0.228, 0.5543, 0.7378], ["Lu", 0.6702, 0.5607, 0.9278], ["O", 0.5088, 0.5194, 0.9594], ["O", 0.0265, 0.9096, 0.8388], ["O", 0.4824, 0.544, 0.901], ["O", 0.0102, 0.9941, 0.8994], ["Lu", 0.3394, 0.5325, 0.9349], ["O", 0.4233, 0.7236, 0.8496], ["O", 0.8501, 0.3994, 0.8204], ["O", 0.9272, 0.6145, 0.9136], ["O", 0.6692, 0.3359, 0.6714], ["O", 0.8791, 0.4573, 0.7304], ["Lu", 0.9656, 0.7912, 0.8805], ["O", 0.6804, 0.3149, 0.9578], ["Lu", 0.8138, 0.2917, 0.6956], ["O", 0.9888, 0.5143, 0.9607], ["O", 0.1438, 0.819, 0.6675], ["Lu", 0.7337, 0.3779, 0.8627], ["Lu", 0.1646, 0.1526, 0.9335], ["O", 0.6623, 0.8396, 0.6658], ["Lu", 0.4265, 0.5434, 0.7439], ["O", 0.3656, 0.4189, 0.7838], ["Lu", 0.859, 0.324, 0.9356], ["Lu", 0.7022, 0.7176, 0.6953], ["Lu", 0.3439, 0.0534, 0.8636], ["Lu", 0.3078, 0.7581, 0.7545], ["O", 0.9436, 0.1081, 0.8281], ["O", 0.6087, 0.5241, 0.7293], ["O", 0.1477, 0.3169, 0.6622], ["Lu", 0.7587, 0.5245, 0.7569], ["O", 0.1252, 0.9923, 0.7213], ["O", 0.5182, 0.0133, 0.7685], ["O", 0.2765, 0.1777, 0.8386], ["O", 0.6861, 0.0805, 0.7069], ["O", 0.8417, 0.156, 0.9577], ["Si", 0.4856, 0.8369, 0.9475], ["Lu", 0.299, 0.9969, 0.6926], ["Lu", 0.4924, 0.1814, 0.9299], ["O", 0.0112, 0.2983, 0.7135], ["O", 0.1962, 0.3425, 0.958], ["Lu", 0.8153, 0.1762, 0.811], ["O", 0.1359, 0.7364, 0.7764], ["O", 0.6468, 0.0801, 0.8454], ["Lu", 0.8352, 0.9632, 0.9288], ["O", 0.064, 0.2541, 0.9012], ["O", 0.322, 0.1847, 0.9003], ["O", 0.0051, 0.9167, 0.7748], ["O", 0.753, 0.2359, 0.8949], ["O", 0.1176, 0.7884, 0.9592], ["Lu", 0.7144, 0.9979, 0.7456], ["O", 0.1867, 0.8706, 0.8876], ["Lu", 0.4883, 0.3511, 0.6938], ["O", 0.5357, 0.533, 0.6689], ["O", 0.5958, 0.297, 0.7736], ["O", 0.5347, 0.271, 0.8462], ["Lu", 0.4326, 0.367, 0.8728]]}, "structure_after_r2scan": {"lattice_angstrom": [[9.567, 5.524, 0.0], [-9.567, 5.524, 0.0], [0.0, 0.0, 44.845]], "sites_fractional": [["Ga", 0.001, 0.5011, 0.6272], ["Ga", 0.1631, 0.8337, 0.6251], ["Ga", 0.9988, 0.0016, 0.6268], ["Ga", 0.1691, 0.3325, 0.6223], ["Ga", 0.3353, 0.669, 0.6255], ["Ga", 0.3292, 0.1696, 0.6267], ["Ga", 0.5051, 0.5077, 0.6277], ["Ga", 0.666, 0.8346, 0.6251], ["Ga", 0.4931, 0.0025, 0.6245], ["Ga", 0.6673, 0.3373, 0.6294], ["Ga", 0.8337, 0.6697, 0.6267], ["Ga", 0.8329, 0.1653, 0.6173], ["N", 0.1657, 0.6661, 0.6117], ["N", 0.3275, 0.0031, 0.6107], ["N", 0.1652, 0.1648, 0.61], ["N", 0.3378, 0.5032, 0.611], ["N", 0.4999, 0.8376, 0.6109], ["N", 0.501, 0.3357, 0.6132], ["N", 0.6693, 0.6699, 0.6111], ["N", 0.8317, 0.9991, 0.61], ["N", 0.6661, 0.1704, 0.6121], ["N", 0.8339, 0.5008, 0.6129], ["N", 0.9972, 0.8348, 0.6111], ["N", 0.9992, 0.3357, 0.6107], ["Ga", 0.1667, 0.6667, 0.5682], ["Ga", 0.3315, 0.0006, 0.5678], ["Ga", 0.1668, 0.1653, 0.5675], ["Ga", 0.3357, 0.5014, 0.5679], ["Ga", 0.4999, 0.8336, 0.5679], ["Ga", 0.4999, 0.3338, 0.5692], ["Ga", 0.6671, 0.6664, 0.5681], ["Ga", 0.8334, 0.9976, 0.5668], ["Ga", 0.6645, 0.1677, 0.5675], ["Ga", 0.8332, 0.5002, 0.569], ["Ga", 0.9992, 0.8333, 0.5682], ["Ga", 0.0016, 0.3359, 0.5668], ["N", 0.0, 0.5, 0.5535], ["N", 0.1667, 0.8333, 0.5535], ["N", 0.0, 0.0, 0.5535], ["N", 0.1667, 0.3333, 0.5535], ["N", 0.3333, 0.6667, 0.5535], ["N", 0.3333, 0.1667, 0.5535], ["N", 0.5, 0.5, 0.5535], ["N", 0.6667, 0.8333, 0.5535], ["N", 0.5, 0.0, 0.5535], ["N", 0.6667, 0.3333, 0.5535], ["N", 0.8333, 0.6667, 0.5535], ["N", 0.8333, 0.1667, 0.5535], ["Ga", 0.0, 0.5, 0.5098], ["Ga", 0.1667, 0.8333, 0.5098], ["Ga", 0.0, 0.0, 0.5098], ["Ga", 0.1667, 0.3333, 0.5098], ["Ga", 0.3333, 0.6667, 0.5098], ["Ga", 0.3333, 0.1667, 0.5098], ["Ga", 0.5, 0.5, 0.5098], ["Ga", 0.6667, 0.8333, 0.5098], ["Ga", 0.5, 0.0, 0.5098], ["Ga", 0.6667, 0.3333, 0.5098], ["Ga", 0.8333, 0.6667, 0.5098], ["Ga", 0.8333, 0.1667, 0.5098], ["N", 0.1667, 0.6667, 0.4956], ["N", 0.3333, 1.0, 0.4956], ["N", 0.1667, 0.1667, 0.4956], ["N", 0.3333, 0.5, 0.4956], ["N", 0.5, 0.8333, 0.4956], ["N", 0.5, 0.3333, 0.4956], ["N", 0.6667, 0.6667, 0.4956], ["N", 0.8333, 1.0, 0.4956], ["N", 0.6667, 0.1667, 0.4956], ["N", 0.8333, 0.5, 0.4956], ["N", 0.0, 0.8333, 0.4956], ["N", 1.0, 0.3333, 0.4956], ["Ga", 0.1667, 0.6667, 0.4519], ["Ga", 0.3333, 1.0, 0.4519], ["Ga", 0.1667, 0.1667, 0.4519], ["Ga", 0.3333, 0.5, 0.4519], ["Ga", 0.5, 0.8333, 0.4519], ["Ga", 0.5, 0.3333, 0.4519], ["Ga", 0.6667, 0.6667, 0.4519], ["Ga", 0.8333, 1.0, 0.4519], ["Ga", 0.6667, 0.1667, 0.4519], ["Ga", 0.8333, 0.5, 0.4519], ["Ga", 0.0, 0.8333, 0.4519], ["Ga", 1.0, 0.3333, 0.4519], ["N", 0.0, 0.5, 0.4376], ["N", 0.1667, 0.8333, 0.4376], ["N", 0.0, 0.0, 0.4376], ["N", 0.1667, 0.3333, 0.4376], ["N", 0.3333, 0.6667, 0.4376], ["N", 0.3333, 0.1667, 0.4376], ["N", 0.5, 0.5, 0.4376], ["N", 0.6667, 0.8333, 0.4376], ["N", 0.5, 0.0, 0.4376], ["N", 0.6667, 0.3333, 0.4376], ["N", 0.8333, 0.6667, 0.4376], ["N", 0.8333, 0.1667, 0.4376], ["Ga", 0.0, 0.5, 0.394], ["Ga", 0.1667, 0.8333, 0.394], ["Ga", 0.0, 0.0, 0.394], ["Ga", 0.1667, 0.3333, 0.394], ["Ga", 0.3333, 0.6667, 0.394], ["Ga", 0.3333, 0.1667, 0.394], ["Ga", 0.5, 0.5, 0.394], ["Ga", 0.6667, 0.8333, 0.394], ["Ga", 0.5, 0.0, 0.394], ["Ga", 0.6667, 0.3333, 0.394], ["Ga", 0.8333, 0.6667, 0.394], ["Ga", 0.8333, 0.1667, 0.394], ["N", 0.1667, 0.6667, 0.3797], ["N", 0.3333, 1.0, 0.3797], ["N", 0.1667, 0.1667, 0.3797], ["N", 0.3333, 0.5, 0.3797], ["N", 0.5, 0.8333, 0.3797], ["N", 0.5, 0.3333, 0.3797], ["N", 0.6667, 0.6667, 0.3797], ["N", 0.8333, 1.0, 0.3797], ["N", 0.6667, 0.1667, 0.3797], ["N", 0.8333, 0.5, 0.3797], ["N", 0.0, 0.8333, 0.3797], ["N", 1.0, 0.3333, 0.3797], ["H", 0.3333, 1.0, 0.357], ["H", 0.1667, 0.1667, 0.357], ["H", 0.3333, 0.5, 0.357], ["H", 0.5, 0.8333, 0.357], ["H", 0.6667, 0.6667, 0.357], ["H", 0.6667, 0.1667, 0.357], ["H", 0.8333, 0.5, 0.357], ["H", 0.0, 0.8333, 0.357], ["H", 1.0, 0.3333, 0.357], ["Ga", 0.0014, 0.4992, 0.0028], ["Ga", 0.1635, 0.8297, 0.9989], ["Ga", 0.0013, 0.9986, 0.0007], ["Ga", 0.1707, 0.3319, 0.9984], ["Ga", 0.3345, 0.6675, 0.0047], ["Ga", 0.3345, 0.1655, 0.0], ["Ga", 0.5016, 0.4992, 0.9997], ["Ga", 0.6641, 0.8331, 0.0006], ["Ga", 0.499, 0.9988, 0.0004], ["Ga", 0.6702, 0.331, 0.9989], ["Ga", 0.8343, 0.6656, 0.0031], ["Ga", 0.8341, 0.1598, 0.9983], ["N", 0.1666, 0.6666, 0.0155], ["N", 0.331, 0.9954, 0.0136], ["N", 0.1687, 0.1668, 0.0144], ["N", 0.3345, 0.4985, 0.0147], ["N", 0.5021, 0.8361, 0.016], ["N", 0.5039, 0.3328, 0.0136], ["N", 0.6673, 0.6682, 0.0142], ["N", 0.8324, 0.9965, 0.0143], ["N", 0.6682, 0.1635, 0.0135], ["N", 0.8325, 0.4961, 0.0155], ["N", 0.0015, 0.833, 0.0152], ["N", 0.0013, 0.33, 0.0131], ["Ga", 0.1663, 0.6674, 0.0587], ["Ga", 0.3327, 0.9991, 0.0575], ["Ga", 0.1672, 0.1671, 0.0577], ["Ga", 0.3332, 0.4985, 0.0581], ["Ga", 0.5012, 0.8348, 0.0589], ["Ga", 0.5009, 0.3333, 0.0574], ["Ga", 0.6663, 0.6671, 0.058], ["Ga", 0.8332, 0.9998, 0.0578], ["Ga", 0.6672, 0.1665, 0.0573], ["Ga", 0.8324, 0.4987, 0.0586], ["Ga", 0.0009, 0.834, 0.0582], ["Ga", 0.0004, 0.3321, 0.0573], ["N", 0.0, 0.5, 0.0722], ["N", 0.1667, 0.8333, 0.0722], ["N", 0.0, 0.0, 0.0722], ["N", 0.1667, 0.3333, 0.0722], ["N", 0.3333, 0.6667, 0.0722], ["N", 0.3333, 0.1667, 0.0722], ["N", 0.5, 0.5, 0.0722], ["N", 0.6667, 0.8333, 0.0722], ["N", 0.5, 0.0, 0.0722], ["N", 0.6667, 0.3333, 0.0722], ["N", 0.8333, 0.6667, 0.0722], ["N", 0.8333, 0.1667, 0.0722], ["Ga", 0.0, 0.5, 0.1158], ["Ga", 0.1667, 0.8333, 0.1158], ["Ga", 0.0, 0.0, 0.1158], ["Ga", 0.1667, 0.3333, 0.1158], ["Ga", 0.3333, 0.6667, 0.1158], ["Ga", 0.3333, 0.1667, 0.1158], ["Ga", 0.5, 0.5, 0.1158], ["Ga", 0.6667, 0.8333, 0.1158], ["Ga", 0.5, 0.0, 0.1158], ["Ga", 0.6667, 0.3333, 0.1158], ["Ga", 0.8333, 0.6667, 0.1158], ["Ga", 0.8333, 0.1667, 0.1158], ["N", 0.1667, 0.6667, 0.1301], ["N", 0.3333, 1.0, 0.1301], ["N", 0.1667, 0.1667, 0.1301], ["N", 0.3333, 0.5, 0.1301], ["N", 0.5, 0.8333, 0.1301], ["N", 0.5, 0.3333, 0.1301], ["N", 0.6667, 0.6667, 0.1301], ["N", 0.8333, 1.0, 0.1301], ["N", 0.6667, 0.1667, 0.1301], ["N", 0.8333, 0.5, 0.1301], ["N", 0.0, 0.8333, 0.1301], ["N", 1.0, 0.3333, 0.1301], ["Ga", 0.1667, 0.6667, 0.1737], ["Ga", 0.3333, 1.0, 0.1737], ["Ga", 0.1667, 0.1667, 0.1737], ["Ga", 0.3333, 0.5, 0.1737], ["Ga", 0.5, 0.8333, 0.1737], ["Ga", 0.5, 0.3333, 0.1737], ["Ga", 0.6667, 0.6667, 0.1737], ["Ga", 0.8333, 1.0, 0.1737], ["Ga", 0.6667, 0.1667, 0.1737], ["Ga", 0.8333, 0.5, 0.1737], ["Ga", 0.0, 0.8333, 0.1737], ["Ga", 1.0, 0.3333, 0.1737], ["N", 0.0, 0.5, 0.188], ["N", 0.1667, 0.8333, 0.188], ["N", 0.0, 0.0, 0.188], ["N", 0.1667, 0.3333, 0.188], ["N", 0.3333, 0.6667, 0.188], ["N", 0.3333, 0.1667, 0.188], ["N", 0.5, 0.5, 0.188], ["N", 0.6667, 0.8333, 0.188], ["N", 0.5, 0.0, 0.188], ["N", 0.6667, 0.3333, 0.188], ["N", 0.8333, 0.6667, 0.188], ["N", 0.8333, 0.1667, 0.188], ["Ga", 0.0, 0.5, 0.2317], ["Ga", 0.1667, 0.8333, 0.2317], ["Ga", 0.0, 0.0, 0.2317], ["Ga", 0.1667, 0.3333, 0.2317], ["Ga", 0.3333, 0.6667, 0.2317], ["Ga", 0.3333, 0.1667, 0.2317], ["Ga", 0.5, 0.5, 0.2317], ["Ga", 0.6667, 0.8333, 0.2317], ["Ga", 0.5, 0.0, 0.2317], ["Ga", 0.6667, 0.3333, 0.2317], ["Ga", 0.8333, 0.6667, 0.2317], ["Ga", 0.8333, 0.1667, 0.2317], ["N", 0.1667, 0.6667, 0.2459], ["N", 0.3333, 1.0, 0.2459], ["N", 0.1667, 0.1667, 0.2459], ["N", 0.3333, 0.5, 0.2459], ["N", 0.5, 0.8333, 0.2459], ["N", 0.5, 0.3333, 0.2459], ["N", 0.6667, 0.6667, 0.2459], ["N", 0.8333, 1.0, 0.2459], ["N", 0.6667, 0.1667, 0.2459], ["N", 0.8333, 0.5, 0.2459], ["N", 0.0, 0.8333, 0.2459], ["N", 1.0, 0.3333, 0.2459], ["H", 0.3333, 1.0, 0.2687], ["H", 0.1667, 0.1667, 0.2687], ["H", 0.3333, 0.5, 0.2687], ["H", 0.5, 0.8333, 0.2687], ["H", 0.6667, 0.6667, 0.2687], ["H", 0.6667, 0.1667, 0.2687], ["H", 0.8333, 0.5, 0.2687], ["H", 0.0, 0.8333, 0.2687], ["H", 1.0, 0.3333, 0.2687], ["O", 0.8413, 0.6711, 0.6681], ["Lu", 0.5104, 0.8812, 0.8139], ["O", 0.0031, 0.4897, 0.6696], ["Lu", 0.9974, 0.664, 0.6919], ["O", 0.0035, 0.3724, 0.858], ["Lu", 0.5057, 0.8635, 0.6883], ["O", 0.4258, 0.6977, 0.7869], ["O", 0.3212, 0.38, 0.7125], ["O", 0.0005, 0.0032, 0.9604], ["O", 0.5535, 0.7631, 0.7267], ["O", 0.9094, 0.7221, 0.7307], ["O", 0.8576, 0.9247, 0.7304], ["Lu", 0.4385, 0.2841, 0.8036], ["O", 0.8608, 0.2017, 0.7661], ["O", 0.4636, 0.0025, 0.664], ["O", 0.7095, 0.9728, 0.8936], ["Lu", 0.1736, 0.9015, 0.8016], ["Lu", 0.0243, 0.4002, 0.7534], ["O", 0.3376, 0.1572, 0.9596], ["O", 0.3165, 0.8324, 0.7128], ["O", 0.3603, 0.6944, 0.9639], ["Si", 0.0216, 0.4792, 0.8292], ["O", 0.0879, 0.6293, 0.8447], ["O", 0.7119, 0.7674, 0.8411], ["O", 0.7805, 0.5853, 0.8561], ["Si", 0.6615, 0.0794, 0.8814], ["O", 0.6108, 0.3727, 0.9021], ["O", 0.1112, 0.4536, 0.8039], ["Lu", 0.59, 0.7467, 0.881], ["O", 0.4483, 0.7742, 0.9135], ["O", 0.7645, 0.7556, 0.9079], ["O", 0.4589, 0.1575, 0.7241], ["O", 0.9835, 0.0194, 0.6657], ["Si", 0.4842, 0.1305, 0.7584], ["Si", 0.9811, 0.891, 0.7386], ["Lu", 0.2064, 0.4876, 0.6904], ["O", 0.8446, 0.647, 0.9623], ["O", 0.6376, 0.8474, 0.9584], ["O", 0.3183, 0.1783, 0.6686], ["Si", 0.128, 0.3843, 0.8799], ["O", 0.3451, 0.0876, 0.7796], ["Lu", 0.1123, 0.1691, 0.695], ["Si", 0.9849, 0.6507, 0.9476], ["O", 0.3385, 0.9021, 0.8318], ["O", 0.2441, 0.3778, 0.8583], ["O", 0.3444, 0.6686, 0.6661], ["O", 0.1932, 0.527, 0.8993], ["Lu", 0.2635, 0.7315, 0.8737], ["O", 0.5251, 0.5034, 0.8334], ["Lu", 0.092, 0.1145, 0.8586], ["Lu", 0.8675, 0.8997, 0.8076], ["Lu", 0.3357, 0.5271, 0.8164], ["O", 0.7152, 0.9575, 0.7954], ["O", 0.7526, 0.6342, 0.7972], ["Si", 0.693, 0.6167, 0.8308], ["O", 0.4885, 0.9774, 0.9577], ["O", 0.5093, 0.0467, 0.8941], ["O", 0.2341, 0.5513, 0.738], ["Lu", 0.6727, 0.5552, 0.9279], ["O", 0.511, 0.517, 0.9593], ["O", 0.0256, 0.8996, 0.8385], ["O", 0.4867, 0.5401, 0.9008], ["O", 0.0149, 0.9881, 0.8994], ["Lu", 0.3425, 0.5294, 0.9346], ["O", 0.4282, 0.7169, 0.8493], ["O", 0.8574, 0.3994, 0.8194], ["O", 0.9359, 0.6104, 0.9133], ["O", 0.6718, 0.3313, 0.6707], ["O", 0.8832, 0.4538, 0.731], ["Lu", 0.9723, 0.7874, 0.8806], ["O", 0.6837, 0.3166, 0.9574], ["Lu", 0.8152, 0.2896, 0.6965], ["O", 0.9947, 0.514, 0.9609], ["O", 0.1442, 0.8247, 0.6656], ["Lu", 0.7423, 0.3778, 0.8623], ["Lu", 0.1687, 0.1495, 0.9328], ["O", 0.6608, 0.8336, 0.6655], ["Lu", 0.43, 0.54, 0.7449], ["O", 0.3688, 0.4112, 0.7839], ["Lu", 0.8643, 0.3241, 0.9356], ["Lu", 0.7041, 0.7139, 0.6954], ["Lu", 0.3575, 0.051, 0.8631], ["Lu", 0.3181, 0.7599, 0.7542], ["O", 0.958, 0.1052, 0.8264], ["O", 0.6132, 0.5219, 0.7288], ["O", 0.1618, 0.3253, 0.6619], ["Lu", 0.7621, 0.5204, 0.7569], ["O", 0.1216, 0.9874, 0.7195], ["O", 0.5151, 0.0004, 0.7662], ["O", 0.2806, 0.1633, 0.8369], ["O", 0.6882, 0.0769, 0.7066], ["O", 0.843, 0.1529, 0.957], ["Si", 0.4875, 0.8349, 0.9471], ["Lu", 0.3001, 0.994, 0.6924], ["Lu", 0.496, 0.1781, 0.9298], ["O", 0.0151, 0.298, 0.7125], ["O", 0.1973, 0.3405, 0.9574], ["Lu", 0.8289, 0.1757, 0.8113], ["O", 0.1474, 0.7385, 0.7764], ["O", 0.6568, 0.0784, 0.8453], ["Lu", 0.8398, 0.9575, 0.9283], ["O", 0.0698, 0.2469, 0.9006], ["O", 0.3279, 0.1798, 0.8998], ["O", 0.0128, 0.9157, 0.7744], ["O", 0.7679, 0.2372, 0.8942], ["O", 0.1232, 0.7892, 0.9586], ["Lu", 0.7169, 0.9939, 0.7456], ["O", 0.1946, 0.8686, 0.886], ["Lu", 0.4916, 0.3486, 0.6941], ["O", 0.5429, 0.5283, 0.6679], ["O", 0.5979, 0.2886, 0.7725], ["O", 0.5439, 0.27, 0.8456], ["Lu", 0.4396, 0.3636, 0.8729]]}, "definitions": "The barrier for holes is the channel's valence edge less the insulator's, and that for electrons is the insulator's conduction edge less the channel's. By our own rule, the glass's valence edge passes over one filled level for every 20 anions, which in oxides usually puts it 0.2 to 0.7 eV under the highest, and with nitrogen can put it further. Its conduction edge passes over up to as many empty levels that are spread over fewer than ten atoms.", "run_times": ["r²SCAN and HSE06 on the channel's crystal (4 atoms): 11 s on 16 vCPUs (Intel Xeon).", "melt, quench and vibrations of the glass with PET-MAD, 6 runs (104 atoms): 1,004 to 2,505 s each on 4 vCPUs (AMD EPYC, Intel Xeon).", "r²SCAN relaxation of the glass in the DFT code, 6 runs (104 atoms): 158 to 762 s each on 16 vCPUs (AMD EPYC, Intel Xeon).", "levels of the glass in the DFT code, once with HSE06 and twice with dielectric-dependent PBE0, 6 runs (104 atoms): 435 to 1,070 s each on 16 vCPUs (AMD EPYC, Intel Xeon).", "melt and quench of the insulator on the channel with PET-MAD, 10 runs (281 atoms): 891 to 1,695 s each on 16 vCPUs (AMD EPYC, Intel Xeon).", "r²SCAN relaxation of the stack in the DFT code, 10 runs (371 atoms): 471 to 1,704 s each on 16 vCPUs (Intel Xeon)."]}